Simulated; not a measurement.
{"material": "amorphous N₂₈Ti₂₈Mg₂₃Cu₂₁", "family": "amorphous metals", "design": {"base": "Ti", "second": "N", "second_percent": 28, "third": "Mg", "third_percent": 23, "fourth": "Cu", "fourth_percent": 21}, "nominal_atomic_percent": {"Cu": 21.0, "Mg": 23.0, "N": 28.0, "Ti": 28.0}, "method": "One cell of this glass, which learned potentials quenched from the melt and DFT then relaxed. One cell's values scatter about the glass's. Where there is nitrogen, springs keep its atoms from pairing while a cell is hot, so a real melt might lose that nitrogen as gas. So fast a quench leaves more disorder than a real glass has, and the composition may really crystallise or unmix. VASP then calculated the cells in r²SCAN at one k-point, without spin. A cell counts as relaxed if no force is over 0.15 eV/Å. For the moduli, our DFT code relaxed the atoms of this cell further, to a tolerance of 0.01 eV/Å, in r²SCAN at one k-point, at VASP's volume and with spin treated as in VASP. No atom moved by more than 0.07 Å. Our DFT code then relaxed the atoms again under each of six strains, at ±1%. A cell gives no moduli if an atom then moves by over 0.15 Å. One k-point is coarse for a metal, so a finer mesh could move the moduli either way. The moduli are Voigt's averages, an upper bound. Neighbours are counted within the mean of their solid-angle shells (but within 0.4 Å of the sum of their covalent radii for a pair with N), and their means are over the atoms. The mean bond length averages each kind of bond's median. The formation energy is from the elements' crystals and molecules, whose runs had their own cutoff and k-meshes, with no correction.", "check_against_measurements": {"summary": "Against measurements on amorphous metals, this method's mean error, and its root-mean-square error in a change, were: density 3% high and 9% (31 cases); Young's modulus 9% low and 17% (58 cases, and 2 with no value). Over amorphous materials of all sorts, they were 1% high and 2% for 50 bond lengths, and 1% high and 13% for 53 coordination numbers. No formation energy or thermal conductivity was compared. Magnetisations were compared almost only for alloys rich in Fe, Co and Ni. The spins start parallel, so a dilute alloy can keep a moment here and really be no ferromagnet, as Co₄₅Y₅₅ did, with 0.12 T. Moduli for which DFT relaxed the atoms under strain, as here, weren't compared with measurements. In those that were, a learned potential proposed how the atoms shift, which relaxes them less fully, and so gives stiffer values. So this record's method is probably further below measured moduli, on average, than that comparison shows.", "properties": {"density": {"bar": "missed, with an error in a change of 9%, against a bar of 5.5% and 80% for predicting no change", "least_change_taken_as_resolved": "10%"}, "Young's modulus": {"bar": "unchecked", "least_change_taken_as_resolved": "22%"}}}, "caution": "Some of these results are doubtful; see the notes after them.", "atoms_in_the_cell": {"Cu": 21, "Mg": 23, "N": 29, "Ti": 28}, "density_g_per_cm3": 4.583, "youngs_modulus_gpa": 109.294, "mean_coordination": 10.297, "mean_bond_length_angstrom": 2.63, "formation_energy_ev_per_atom": -0.786, "bulk_modulus_gpa": 102.295, "shear_modulus_gpa": 41.339, "failures": [], "structure_from_the_learned_potential": {"cubic_cell_side_angstrom": 11.069, "positions_angstrom": {"Cu": [[5.77, 8.222, 0.936], [3.835, 5.274, 2.021], [1.92, 2.273, 6.552], [4.625, 4.388, 9.036], [5.125, 5.836, 11.005], [7.457, 2.469, 7.817], [2.722, 5.301, 10.845], [6.15, 5.954, 2.156], [3.691, 3.937, 6.846], [7.396, 8.431, 7.133], [9.111, 5.503, 10.144], [8.03, 6.275, 8.057], [3.022, 3.239, 4.658], [5.182, 4.775, 4.201], [1.233, 4.549, 6.338], [6.398, 6.987, 5.273], [7.06, 4.407, 9.242], [9.073, 7.886, 9.575], [9.882, 8.544, 7.474], [7.484, 6.864, 0.148], [1.116, 0.713, 8.169]], "Mg": [[1.801, 3.323, 8.847], [0.202, 10.096, 5.852], [0.273, 4.297, 0.027], [9.454, 3.824, 6.38], [7.174, 4.036, 0.73], [0.517, 7.264, 10.426], [2.768, 6.092, 8.255], [8.609, 9.785, 5.127], [6.316, 4.743, 6.73], [9.431, 8.926, 0.891], [9.419, 2.971, 9.474], [6.827, 0.067, 6.978], [5.076, 2.732, 2.596], [7.843, 4.662, 3.78], [5.637, 7.108, 8.821], [1.872, 3.646, 2.416], [10.735, 10.131, 9.662], [10.714, 5.851, 8.178], [9.731, 0.939, 7.286], [4.761, 10.694, 1.226], [9.023, 0.877, 0.461], [3.788, 2.737, 10.988], [5.467, 2.208, 5.506]], "N": [[7.142, 0.232, 4.522], [6.514, 9.634, 8.467], [4.543, 0.781, 9.779], [0.7, 1.783, 2.568], [1.862, 8.883, 6.153], [10.341, 2.463, 0.189], [1.755, 9.027, 10.285], [7.161, 11.016, 0.332], [4.495, 6.627, 4.846], [9.742, 3.33, 4.298], [10.552, 5.617, 6.116], [9.971, 0.474, 5.11], [3.847, 9.299, 4.609], [9.174, 6.394, 3.604], [2.589, 0.162, 0.984], [10.976, 7.633, 1.406], [6.016, 9.238, 2.773], [10.703, 10.656, 0.767], [2.791, 8.289, 2.0], [5.747, 2.483, 0.671], [4.826, 0.332, 6.412], [4.504, 0.779, 3.149], [8.979, 9.41, 2.969], [1.49, 10.981, 4.331], [3.79, 8.008, 8.189], [1.1, 6.901, 3.978], [2.794, 10.777, 8.049], [0.078, 4.779, 2.055], [8.853, 1.23, 2.516]], "Ti": [[2.797, 5.777, 4.575], [4.621, 9.804, 8.243], [1.95, 8.958, 3.925], [10.773, 5.178, 4.082], [9.007, 6.812, 5.651], [10.578, 10.981, 2.991], [1.973, 8.928, 8.209], [2.516, 0.768, 2.847], [8.603, 1.588, 4.429], [10.444, 8.022, 3.386], [1.272, 9.399, 1.156], [7.651, 7.851, 3.051], [9.664, 6.058, 1.631], [4.018, 1.367, 7.951], [0.47, 1.767, 4.652], [7.147, 9.483, 10.206], [4.475, 7.925, 3.224], [2.75, 10.86, 10.135], [0.793, 7.223, 5.899], [1.468, 6.566, 2.065], [2.901, 10.717, 5.96], [7.566, 10.683, 2.571], [5.317, 10.561, 4.258], [3.35, 7.912, 0.027], [10.108, 2.861, 2.302], [3.729, 7.974, 6.102], [6.267, 1.445, 10.344], [0.726, 1.211, 0.611]]}}, "structure_relaxed_by_dft": {"cubic_cell_side_angstrom": 10.966, "positions_angstrom": {"Cu": [[5.666, 8.078, 0.906], [3.796, 5.268, 1.962], [1.874, 2.169, 6.537], [4.498, 4.282, 8.843], [5.104, 5.666, 10.823], [7.385, 2.39, 7.902], [2.664, 5.271, 10.704], [6.112, 5.834, 2.09], [3.564, 3.872, 6.704], [7.491, 8.347, 7.149], [8.991, 5.414, 10.011], [7.896, 6.056, 7.86], [2.904, 3.134, 4.566], [5.182, 4.721, 4.137], [1.156, 4.462, 6.211], [6.38, 6.927, 5.319], [6.859, 4.376, 9.256], [8.966, 7.762, 9.464], [9.919, 8.533, 7.494], [7.379, 6.74, 0.123], [1.091, 0.792, 8.308]], "Mg": [[1.824, 3.328, 8.769], [0.208, 10.062, 5.805], [0.251, 4.308, 10.951], [9.236, 3.845, 6.349], [7.212, 3.882, 0.776], [0.506, 7.194, 10.297], [2.716, 6.038, 8.14], [8.553, 9.714, 5.075], [6.122, 4.526, 6.659], [9.307, 8.888, 0.876], [9.347, 2.947, 9.384], [6.805, 0.084, 6.898], [4.968, 2.765, 2.538], [7.776, 4.662, 3.74], [5.593, 6.987, 8.637], [1.856, 3.643, 2.328], [10.685, 10.026, 9.624], [10.607, 5.753, 8.099], [9.706, 1.006, 7.213], [4.707, 10.586, 1.285], [8.954, 0.906, 0.445], [3.846, 2.829, 10.885], [5.278, 2.013, 5.254]], "N": [[7.074, 0.255, 4.591], [6.498, 9.508, 8.376], [4.572, 0.598, 9.665], [0.683, 1.791, 2.559], [1.839, 8.847, 6.114], [10.255, 2.476, 0.206], [1.722, 8.946, 10.198], [7.193, 10.818, 0.349], [4.454, 6.517, 4.848], [9.627, 3.344, 4.272], [10.43, 5.558, 6.054], [9.889, 0.515, 5.069], [3.825, 9.166, 4.589], [9.086, 6.366, 3.542], [2.6, 0.21, 1.001], [10.872, 7.614, 1.368], [5.93, 9.181, 2.672], [10.593, 10.582, 0.752], [2.813, 8.246, 1.948], [5.728, 2.345, 0.694], [4.801, 0.239, 6.406], [4.49, 0.845, 3.273], [8.87, 9.361, 2.936], [1.506, 10.933, 4.367], [3.783, 7.938, 8.145], [1.104, 6.868, 3.946], [2.747, 10.727, 7.974], [0.066, 4.752, 2.008], [8.731, 1.289, 2.482]], "Ti": [[2.765, 5.67, 4.513], [4.611, 9.795, 8.196], [1.94, 8.94, 3.849], [10.678, 5.169, 4.015], [8.973, 6.843, 5.592], [10.49, 10.919, 2.954], [1.973, 8.875, 8.15], [2.503, 0.814, 2.882], [8.491, 1.628, 4.397], [10.38, 7.979, 3.332], [1.276, 9.324, 1.194], [7.557, 7.786, 3.02], [9.51, 6.006, 1.563], [4.051, 1.39, 7.895], [0.44, 1.914, 4.616], [7.064, 9.29, 10.115], [4.421, 7.76, 3.197], [2.781, 10.751, 10.077], [0.782, 7.209, 5.874], [1.473, 6.518, 2.026], [2.889, 10.652, 5.903], [7.469, 10.641, 2.548], [5.296, 10.38, 4.211], [3.319, 7.85, 10.93], [9.991, 2.897, 2.256], [3.679, 7.855, 6.069], [6.265, 1.322, 10.258], [0.751, 1.232, 0.608]]}}, "notes_on_the_results": {"known_limit": "A later test found that the cells of amorphous N₂₈Ti₂₈Mg₂₃Cu₂₁ have partly unmixed. On average, Cu is 39% of the atoms in a cell's richer half and 7% in the other, where a random mix would give about 28% and 14%. The means over the cells may therefore depend on their size, and needn't be a uniform film's. The mean bond length averages each kind of bond's median length, by their numbers. So it isn't a true mean, and can't show a tail of long bonds."}, "run_times": ["tight r²SCAN relaxation in our DFT code, 6 runs (99 to 101 atoms): 27 to 90 s each on 16 vCPUs (AMD EPYC, Intel Xeon).", "r²SCAN relaxations in our DFT code at a strain of each sign, 15 runs (99 to 101 atoms): 51 to 132 s each on 16 vCPUs (AMD EPYC, Intel Xeon)."]}